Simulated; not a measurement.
{"film": "amorphous In–Zn oxide (In:Zn = 1:2)", "defect": "one added H", "series": "Added H atoms in amorphous In–Zn oxide (In:Zn = 1:2), from site to site", "method": "Plane-wave PAW DFT in our DFT code, at the one k-point (¼, ¼, ¼) and at the film's own fixed lattice. r²SCAN found the structures, with the middle of a smooth cutoff at 330 eV in the searches and then at 540 eV. HSE06, DD-PBE0 and HISS are single points at those structures, at 510 eV. DD-PBE0 has 1/ε∞ = 0.249 of exact exchange, by the film's calculated ε∞, and HISS is a double range-separated hybrid. An even number of electrons was relaxed without spin, and then tested for a lower magnetic state in r²SCAN, but in the hybrids only at saddles with a narrow gap. \"HSE06, relaxed\" is no single point, but has each structure converged again in HSE06. At each charge DFT relaxed starting structures about the site, and for a full shell that stayed there a learned potential proposed more. The lowest form at the site was taken, which needn't be the lowest in the cell. Where hops were searched, it then settled, step by step, into any lower minimum that it reaches with its electrons kept, either over less than 0.2 eV or, if that minimum is no hop away, by a way no higher than its lowest hop. Values are for the settled form unless they say otherwise. H was searched throughout one sphere, of radius 3.5 Å about an O, so its forms lie at different places. At +1 it's a hydroxyl. At −1 it was searched as H⁻ on metal, and separately as a hydroxyl beside two electrons that metals trap within 4.2 Å of the H, and a level takes the lower of those in each method unless it says otherwise. That second search mostly began by drawing two metals together as the O between them made way. It had no learned potential, hops or settling, so how fast its form arises is unknown, and charge 0 wasn't started from it. A formation energy has the Fermi level at the conduction edge, counts O from ½O₂ and H from ½H₂ at rest, and has Kumagai and Oba's correction for a charge's images. A level (q/q′) is the Fermi level at which those charges tie. Levels are counted from the same method's conduction edge in the perfect cell, with its atoms at rest, so a negative one is in the gap and a positive one in the band. That edge is at Γ, from a 2×2×2 mesh. Electrons that spread over more than a quarter of the atoms are the band's, and give no value. Atoms' shares and charges, lengths and harmonic wavenumbers are r²SCAN's. A free energy adds the ideal gas and three modes for each atom that comes or goes, and no other change in the film's vibrations or edges. To see whether the glass itself had relaxed, each full shell's form was undone, with any missing O put back in the best of up to 25 holes. A form one hop away wasn't, and may include such a gain. It's the end of one of the lowest few hops, and others may end lower. In, Ga and Zn count as bonded to O within 2.65, 2.35 and 2.5 Å, and to H within 2.45, 2.2 and 2.25. A bond to O is broken or made if it passes that by 0.15 Å on both sides. Coordinates are in Å from the O, the vacant site, the H or the middle of two H.", "film's_making": "The film is modelled by 7 cubic, periodic and stoichiometric cells of 156 atoms, with no surface and no hydrogen of their own. A learned potential cooled each from a melt, at 10 K/ps from 1,900 to 700 K, at no pressure. 1 more of this film's cells was dropped for beginning to crystallise. r²SCAN relaxed the cells to zero pressure, though a cube keeps a shear stress of about 1 GPa, and aged them: it put a vacancy (neutral, and +2) or a proton at each O, or a hydride beside each metal atom, relaxed, undid that and relaxed again, and kept any form that was over 0.04 eV lower with no O–O or metal–metal bond. A wider search can still find lower ones. A sputtered or ALD film isn't made so, and its structure may differ.", "known_errors": "At 34 sites r²SCAN's search was repeated with twice the effort and another seed. Of their 60 forms, 49 kept their energy within 0.05 eV. Seven came out lower, by up to 0.4 eV (about 30% of r²SCAN's gap), and four higher, by up to 0.75. Forms in five compositions were relaxed again in cells eight times as large, in r²SCAN at the lower cutoff and with no new search. Some bare vacancies then gave their electrons to the band, and fell by 0.4 to 1.5 eV (30% of r²SCAN's gap or more), so the small cell can hold forms that a film wouldn't. They were all three neutral ones whose filled level lay within 0.3 eV of the conduction edge, three of 13 from there to 0.7, and seven of nine at +1 within 0.6, but none of 13 deeper forms. With electrons kept at the defect, 39 levels moved by 0.05 eV (root mean square; 4% of that gap), and 81 formation energies by 0.06, but 20 others, in which more than five atoms move over 0.5 Å, by 0.18 (15%). At the same structures, 16 r²SCAN levels differed in VASP by 0.04 eV, and 40 formation energies by 0.07 (root mean squares; 3 and 5% of the gap). From each method's conduction edge, 29 levels lay on average 0.57 eV higher in r²SCAN than in the RPA with G₀W₀'s edge, and 0.40 higher in HSE06 (19 and 14% of G₀W₀'s gap). DD-PBE0's and HISS's differed from the RPA's by 2 and 5% of it (root mean squares), though their gaps are 17% wider. Those tests were made before the hydroxyl was searched at −1. With about twice the starts its energy stayed within 0.05 eV at 17 of 24 sites, fell at six, by up to 0.3 eV (about 25% of r²SCAN's gap), and rose at one, by 0.4. A site then also starts from the whole cell's other minima, which lowered about one in eight, by a median of 0.3 eV and up to 1.2. Others may be missed by as much. In cells eight times as large, 20 forms with two electrons trapped beside one H were relaxed again too. Five of the nine whose filled level lay over r²SCAN's conduction edge or within 0.3 eV of it gave them to the band, but none of 11 deeper ones. With their electrons kept, their levels moved by 0.05 eV (root mean square; 3% of r²SCAN's gap). With the hydroxyl, 13 r²SCAN levels differed in VASP by 0.02 eV (2% of the gap), and 11 lay on average 0.57 eV over the RPA's, HSE06's 0.36 over, DD-PBE0's 0.04 under and HISS's 0.06 over (19, 12, 1 and 2% of G₀W₀'s gap). The correction for images puts its whole charge at the H, which by a model of two point charges lowers its level by about 0.02 eV.", "lab_check": "We found no measured thermodynamic level or formation energy of this defect in an amorphous film, so those and their trends with composition are unchecked. r²SCAN and HSE06 make H a shallow donor in crystalline ZnO, In₂O₃ and β-Ga₂O₃, as H or muonium is observed to be, while DD-PBE0 and HISS put its (+1/−1) level 0.3 eV under β-Ga₂O₃'s conduction edge. In dense amorphous InGaZnO₄ each method makes the lowest H⁺ stabler than the lowest H⁻ up to the conduction edge, in all eight cells, and in HSE06 no neutral atom was stable at any of 58 sites, as measured carriers and muons imply. A hydroxyl beside two trapped electrons, which was searched after that check, is stabler than the cell's lowest H⁺ at the edge in one of them in DD-PBE0 and HISS, and in none in r²SCAN or HSE06. With no bar set, H⁻'s filled level there (at the 50 or so sites where it stood out from the valence band) was on average 27% shallower in HSE06 than a measured state that grows with H but may be OH's, and 3 to 6% deeper in HISS and DD-PBE0. Five of hydrogen's harmonic wavenumbers in crystalline ZnO and In₂O₃ were 5.3% from measured ones in r²SCAN (root mean square, with the stretches' anharmonicity taken out), which just misses our bar of 5%. HSE06's gap of amorphous InGaZnO₄ is 21% under measured ones, and DD-PBE0's and HISS's are 8 to 9% over.", "cell": {"atoms": "In24 Zn48 O84", "side_Å": 12.44, "film's_density_g/cm³": 6.17}, "site": "cell 7, site 140, an O that was chosen at random, apart from its cell's others", "cell's_gap_eV": {"r²SCAN": 0.93, "HSE06": 2.03, "DD-PBE0": 2.71, "HISS": 2.93, "HSE06, relaxed": 2.07}, "calculated_static_permittivity_in_the_correction": 14.1, "charges": [{"charge": "+1", "starting_structures": "55, of which 15 went to another place or bonding", "hydrogen_is": "a hydroxyl", "hydrogen": [{"nearest_O_Å": 0.968, "next_O_Å": 2.46, "between_those_O_Å": 3.02, "nearest_O's_metals": "In at 2.10 Å (6 O), Zn at 2.11 Å (4 O), Zn at 2.43 Å (5 O)", "Bader_charge_e": 0.57}], "from_the_chosen_site_Å": 5.51, "film's_change": {"furthest_move": "Zn by 1.60 Å", "move_over_0.5_Å": "5 Zn and 3 O", "bonds_broken": "3 Zn–O", "bonds_made": "1 In–O and 3 Zn–O"}, "atoms_within_3.5_Å_xyz": "H 0.00 0.00 0.00; O 0.93 -0.07 -0.24; O -0.84 2.27 0.47; Zn 1.47 -2.00 0.41; In 1.15 0.42 -2.28; Zn -1.71 -1.89 0.58; Zn 1.32 2.22 0.44; O -1.54 -0.51 2.18; O -2.55 -0.66 -0.69; O -1.02 0.73 -2.49; O -0.19 -2.82 -0.22; O 1.50 -1.29 2.21; In -2.36 1.58 -0.88; In -1.35 1.75 2.53; O 1.71 2.49 -1.49; Zn 1.90 0.59 2.75; Zn -0.17 -2.73 -2.12; O 2.94 1.35 1.28; Zn -0.17 -1.62 3.09", "H's_wavenumbers_cm⁻¹": [3716, 852, 603], "formation_energy_eV": {"r²SCAN": -1.46, "HSE06": -1.21, "DD-PBE0": -0.91, "HISS": -0.85, "HSE06, relaxed": -1.18}, "of_which_the_images'_correction_in_r²SCAN_eV": 0.06}, {"charge": "0", "searched_without": "any start from the hydroxyl beside trapped electrons, which with one electron may be a form too, and the lowest", "starting_structures": "2, of which 1 gave electrons to the conduction band", "hydrogen_is": "H on metal", "hydrogen": [{"nearest_O_Å": 2.279, "its_metals": "Zn at 1.66 Å (4 O), Zn at 1.78 Å (3 O)", "Bader_charge_e": -0.24}], "from_the_chosen_site_Å": 2.97, "film's_change": {"furthest_move": "O by 0.73 Å", "move_over_0.5_Å": "1 O and 1 Zn", "bonds_broken": "1 Zn–O", "bonds_made": "1 In–O and 1 Zn–O"}, "formation_energy_eV": {"r²SCAN": 1.71, "HSE06": 2.17, "DD-PBE0": 2.17, "HISS": 2.32}}, {"charge": "−1", "searched_as": "H⁻ on metal", "starting_structures": "45, of which 8 went to another place or bonding and 12 gave electrons to the conduction band", "hydrogen_is": "H on metal", "hydrogen": [{"nearest_O_Å": 2.51, "its_metals": "Zn at 1.63 Å (4 O), Zn at 1.71 Å (3 O)", "Bader_charge_e": -0.41}], "from_the_chosen_site_Å": 3.07, "film's_change": {"furthest_move": "O by 0.99 Å", "move_over_0.5_Å": "2 O and 1 Zn", "bonds_broken": "1 Zn–O", "bonds_made": "1 In–O and 1 Zn–O"}, "atoms_within_3.5_Å_xyz": "H 0.00 0.00 0.00; Zn 1.27 -0.22 -1.00; Zn 0.05 -1.32 1.09; O 0.11 0.08 2.51; O -0.18 -1.42 -2.11; In 1.42 1.54 1.83; O 0.58 2.72 0.33; Zn -2.70 0.28 -0.72; O 2.83 0.09 0.85; O 1.38 -2.69 0.62; O -2.84 0.16 1.28; O 2.42 1.26 -1.53; O -1.98 1.18 -2.25; O -1.39 -2.52 1.51; Zn -0.59 0.03 -3.23; O 2.62 -1.64 -1.46", "H's_wavenumbers_cm⁻¹": [1500, 1132, 706], "highest_filled_Kohn–Sham_level_with_over_8%_on_H,_where_near_or_over_the_valence_edge_eV": {"r²SCAN": -0.72, "HSE06": -1.73, "DD-PBE0": -2.41, "HISS": -2.57, "HSE06, relaxed": -1.77}, "formation_energy_eV": {"r²SCAN": 0.94, "HSE06": 0.82, "DD-PBE0": 0.51, "HISS": 0.35, "HSE06, relaxed": 0.8}, "of_which_the_images'_correction_in_r²SCAN_eV": 0.1, "to_add_for_a_free_energy_eV": {"for its H, against 0.05 bar of H₂": {"100 °C": 0.32}}}, {"charge": "−1", "searched_as": "a hydroxyl beside two trapped electrons", "starting_structures": "97, of which 68 gave electrons to the conduction band, 4 went to another place or bonding and 5 trapped their charge elsewhere in the film", "hydrogen_is": "a hydroxyl", "hydrogen": [{"nearest_O_Å": 0.969, "next_O_Å": 2.38, "between_those_O_Å": 3.19, "nearest_O's_metals": "Zn at 1.97 Å (4 O), Zn at 2.02 Å (4 O), Zn at 2.14 Å (4 O)", "Bader_charge_e": 0.58}], "trapped_electrons": {"of_the_highest_filled_level": "In with 4 O has 17% (and gains 0.63 e), In with 4 O has 12% (and gains 0.39 e)", "closest_of_those_metals": "In–In at 2.91 Å, against 3.52 in the perfect film"}, "from_the_chosen_site_Å": 3.22, "film's_change": {"furthest_move": "Zn by 2.34 Å", "move_over_0.5_Å": "4 Zn, 7 O and 2 In", "bonds_broken": "6 In–O and 7 Zn–O", "bonds_made": "2 In–O and 10 Zn–O"}, "atoms_within_3.5_Å_xyz": "H 0.00 0.00 0.00; O -0.54 0.48 -0.65; O 1.08 0.31 2.10; Zn -2.07 1.36 0.34; O 1.29 -2.19 0.00; Zn 0.33 1.53 -2.07; Zn -2.10 -0.77 -1.44; O -2.62 -0.56 0.49; Zn 1.37 -1.58 1.81; Zn 2.17 -1.26 -1.45; In 2.46 1.38 0.81; O 1.37 0.00 -2.72; O -0.43 -2.38 2.04; In -0.63 -3.10 -0.03; Zn -1.92 -1.16 2.26; O -0.96 -2.20 -2.11; O 3.32 -0.20 -0.27; O -1.38 2.67 1.56; In 0.43 3.39 0.23", "H's_wavenumbers_cm⁻¹": [3670, 864, 632], "trapped_electrons'_Kohn–Sham_level_eV": {"r²SCAN": 0.01, "HSE06": -0.5, "DD-PBE0": -1.14, "HISS": -0.95, "HSE06, relaxed": -0.62}, "formation_energy_eV": {"r²SCAN": 1.14, "HSE06": 0.81, "DD-PBE0": 0.52, "HISS": 0.53, "HSE06, relaxed": 0.77}, "of_which_the_images'_correction_in_r²SCAN_eV": 0.07, "relaxed_at_+1,_in_r²SCAN_at_the_lower_cutoff": {"over_the_form_given_at_+1_eV": 1.2, "film's_furthest_atom_from_its_first_place_Å": 2.3}}], "level_(+1/−1)_from_the_conduction_edge_eV": {"r²SCAN": 1.2, "HSE06": 1.01, "DD-PBE0": 0.71, "HISS": 0.6, "HSE06, relaxed": 0.97}, "that_level_with_each_form_at_−1_eV": {"searched as H⁻ on metal": {"r²SCAN": 1.2, "HSE06": 1.01, "DD-PBE0": 0.71, "HISS": 0.6, "HSE06, relaxed": 0.99}, "searched as a hydroxyl beside two trapped electrons": {"r²SCAN": 1.3, "HSE06": 1.01, "DD-PBE0": 0.72, "HISS": 0.69, "HSE06, relaxed": 0.97}}, "stable_charge_at_the_conduction_edge,_before_any_hop": {"r²SCAN": "+1", "HSE06": "+1", "DD-PBE0": "+1", "HISS": "+1", "HSE06, relaxed": "+1"}, "those_methods_agree_on_it": true, "repeats": [{"method": "Exact exchange with RPA correlation in our DFT code, on r²SCAN's orbitals, with a screening cutoff of 200 eV and at the same k-point and structures. The program warns of so coarse a mesh, but in one InGaZnO₄ cell a 2×2×2 one moved a level and two barriers by under 0.01 eV (about 1% of a barrier). The gap and the edge are G₀W₀'s, on r²SCAN, with a 2×2×2 mesh and a screening cutoff of 100 eV, and the images' correction is r²SCAN's.", "cell's_gap_eV": 2.3, "level_(+1/−1)_with_the_first_form_at_−1,_from_the_conduction_edge_eV": 0.66}], "notes": ["At charge +1, it settled outside the places or the bonding that were searched, and the values are for where it went.", "At charge +1, the film doesn't go back once the defect is undone, but in r²SCAN stays 0.22 eV over where it began.", "At charge 0, in relaxed HSE06, the electrons lie in the conduction band, so there is no value.", "At charge 0, the program warns of gap_may_close in relaxed HSE06.", "At charge 0, relaxing in HSE06 led to another structure, with a move of 1.7 Å, so that has no value.", "In the second form at −1, in r²SCAN, the highest filled level lies over the conduction edge or within 0.3 eV of it, so in a larger cell the band may take its electrons.", "In the second form at −1, the film doesn't go back once the defect is undone, but in r²SCAN stays 0.26 eV over where it began."], "note_on_the_runs": "A run of rough relaxations has up to four, with the time of all and the steps of the longest.", "run_times": ["rough r²SCAN relaxations of a search, in our DFT code, 28 runs (156 to 157 atoms): 42 to 420 s each on 8 vCPUs (AMD EPYC).", "relaxations with a learned potential, and not DFT, 2 runs (157 atoms): 5 to 7 s each on one shared H100.", "rough r²SCAN relaxations of a search, in our DFT code, 30 runs (156 to 157 atoms): 56 to 3,588 s each on 4 vCPUs (AMD EPYC, Intel Xeon).", "r²SCAN relaxation and single point, in our DFT code, 6 runs (156 to 157 atoms): 123 to 320 s each on 8 vCPUs (AMD EPYC, Intel Xeon).", "single points in HSE06, DD-PBE0, HISS, with the search for lower states, in our DFT code, 2 runs (157 atoms): 1,222 to 1,241 s each on 16 vCPUs (Intel Xeon).", "HSE06 relaxation and single point, in our DFT code, 2 runs (157 atoms): 745 to 858 s each on 16 vCPUs (AMD EPYC, Intel Xeon).", "r²SCAN force constants by finite differences, in our DFT code, 3 runs (157 atoms): 145 to 412 s each on 8 vCPUs (AMD EPYC, Intel Xeon).", "single points in HSE06, DD-PBE0, HISS, with the search for lower states, in our DFT code, 2 runs (157 atoms): 37 to 95 s each on one H100.", "HSE06 relaxation and single point, in our DFT code, 2 runs (157 atoms): 34 to 55 s each on one H100.", "the molecule H₂ in each method, in our DFT code (2 atoms): 80 s on one H200.", "single point with r²SCAN, then GW, in our DFT code (156 atoms): 48 s on one H100.", "single point with r²SCAN, then the RPA, in our DFT code, 2 runs (157 atoms): 75 to 83 s each on one H100.", "rough r²SCAN relaxations of a search, in our DFT code (156 atoms): 7 s on one H200.", "r²SCAN relaxation and single point, in our DFT code (156 atoms): 11 s on one H200.", "single points in HSE06, DD-PBE0, HISS, with the search for lower states, in our DFT code (156 atoms): 33 s on one H200.", "HSE06 relaxation and single point, in our DFT code (156 atoms): 19 s on one H200.", "single points in r²SCAN, HSE06, DD-PBE0, HISS, with the search for lower states, in our DFT code (156 atoms): 95 s on one H200.", "single points in HSE06, with the search for lower states, in our DFT code (156 atoms): 31 s on one H200."]}